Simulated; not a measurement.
{"formula": "Ti3NiPd3As4", "space_group": "Pm", "property": "orbital make-up of the electronic states", "method": {"name": "r²SCAN, with Löwdin's projections of the states", "program": "our DFT code", "known_error": "In our tests on 61 crystals, our DFT code and VASP agreed within 0.05 eV on a centre and 1 point on a share nine times in ten, but another choice of orbitals often changes a share by 10 to 60% of itself, and typically moves a centre by 0.1 eV, or by 0.3 for an early metal's d and 0.7 for a metal's p."}, "notes": ["Our DFT code projects the states on free atoms' orbitals, made orthogonal by Löwdin's method, and our own script averages over energy, so counts and shares are approximate.", "A shell's centre is the mean energy of the middle 80% of its filled states, over all its element's atoms, and its marks are the means around their 10% and 90% points. Its count includes its share of the bonds, so a formally empty shell has one too.", "Energies are from the Fermi level, and states are counted down to −12 eV, or −17 for Ti 3d, As 4s and As 4p. A shell may have gaps between its marks, so its centre is a mean and needn't be a level. Weight in a distant band can pull a mark far out, and the centre too.", "Densities of states are of both spins, and are converged to about 5%, except beside narrow peaks and in dips. Those at the Fermi level are averaged over about 0.1 eV, so beside a steep edge they take in its tail.", "The rest of the states lies in shells that aren't named, such as most elements' outer s, or in no orbital, as between the atoms. Most metals' empty p shells aren't projected on, so their neighbours' counts and shares take in part of that weight."], "structure": {"cell": {"a": 6.306, "b": 3.757, "c": 7.504, "beta": 92.21}, "sites": [["Ti", "1a", 0, 0, 0], ["Ti", "1a", 0.495, 0, 0.1206], ["Ti", "1b", 0.5765, 0.5, 0.4926], ["Ni", "1b", 0.1862, 0.5, 0.2469], ["Pd", "1a", 0.3909, 0, 0.7387], ["Pd", "1a", 0.9001, 0, 0.379], ["Pd", "1b", 0.6745, 0.5, 0.8683], ["As", "1a", 0.2987, 0, 0.415], ["As", "1a", 0.8186, 0, 0.6917], ["As", "1b", 0.2668, 0.5, 0.9416], ["As", "1b", 0.7886, 0.5, 0.1854]], "relaxed_in": "r²SCAN", "starting_structure": "a calculated one from the Open Quantum Materials Database"}, "values": {"filled_shells": {"Ti 3d": {"electrons_per_atom": 2.9, "centre_eV": -2.25, "lower_mark_eV": -6.1, "upper_mark_eV": -0.5}, "Ni 3d": {"electrons_per_atom": 8.9, "centre_eV": -2.14, "lower_mark_eV": -3.9, "upper_mark_eV": -0.9}, "Pd 4d": {"electrons_per_atom": 9.2, "centre_eV": -3.76, "lower_mark_eV": -5.7, "upper_mark_eV": -1.7}, "As 4s": {"electrons_per_atom": 1.6, "centre_eV": -12.14, "lower_mark_eV": -13.0, "upper_mark_eV": -7.5}, "As 4p": {"electrons_per_atom": 3.8, "centre_eV": -4.26, "lower_mark_eV": -6.4, "upper_mark_eV": -1.2}}, "states_at_the_fermi_level_per_eV_per_atom": 0.17, "mean_states_per_eV_per_atom_in_ranges_from_the_fermi_level": {"−1.5 to 0 eV": 0.64, "−0.3 to 0 eV": 0.18, "0 to 0.3 eV": 0.46, "0 to 1.5 eV": 0.8}, "shares_at_the_fermi_level_percent": {"Ti 3d": 59, "As 4p": 15, "Pd 4d": 14, "Ni 3d": 8, "As 4s": 1, "the rest": 4}, "states_at_the_fermi_level_per_eV_per_atom_of_its_element": {"Ti 3d": 0.36, "Ni 3d": 0.14, "Pd 4d": 0.085, "As 4s": 0.003, "As 4p": 0.071}}, "ground_state": {"method": "r²SCAN", "program": "our DFT code", "energy_above_hull_meV_per_atom": 12, "magnetic_order": "none"}, "notes_on_the_results": {"notes": ["Within 1.5 eV of the Fermi level the density of states, per eV and atom and averaged over about 0.1 eV, is highest (1.10) at +1.30 eV. Within 1.5 eV of the Fermi level it is lowest (0.16) at −0.05 eV."]}, "run_times": {"this_property": ["Our DFT code, r²SCAN single point with density of states (11 atoms, 300 k-points, 1,782-point k-mesh for the density of states): 76 s on 16 vCPUs (AMD EPYC)."]}}